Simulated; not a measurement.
{"material": "Pb(001) on MoN(10−10) (δ-MoN structure)", "family": "metal films on conducting carbides and nitrides", "design": {"metal": "Pb(001)", "substrate": "MoN(10-10)"}, "interface": "Pb(001) on MoN(10−10) (δ-MoN structure)", "metal_structure": "fcc", "model": "A clean film on a clean face, at 0 K. It is strained to a common cell with at least six of its atoms to a layer, and never to a smaller one or a multiple of that, even where the two lattices match, so it usually meets the face at many different sites. The work of adhesion is the work to part them, or twice the metal's surface energy if that is less. The contact angle follows from it by the Young–Dupré equation.", "method": "r²SCAN+rVV10 with PAW at 450 eV, in the DFT code. The learned potential PET-MAD searched for the face's reconstruction and the film's placing, and DFT relaxed the lowest that it found, with the ceramic's lower half held and the film's outer layers rigid. There is no dipole correction. Each material's crystal and surface energy, and an insulator's band edges, were calculated once beforehand, and aren't among this design's timed runs.", "check_against_measurements": {"summary": "The work of adhesion was compared with published wetting, mostly read at second hand (Samsonov 1980, Xiao 1996, Nicholas 1998, Frage 2002, and others). Nearly all is of liquid drops, whose works were divided by 0.78, the median ratio of the liquids' measured tensions to the calculated surface energies. Only six pairs on these crystals were scored, too few for a verdict. Changes between Ag, Cu, Co and Ni on TiN were 0.89 J/m² off, against 1.68 for predicting none. The one change of substrate was 2.7 J/m² off, against a single doubtful angle for Co on ZrN, so the least change is supported only for a change of metal. On TiN and TiC, Ag, Cu, Co and Sn came out 0.5 to 1.2 J/m² too high. Pairs that reacted in the laboratory or were disputed were left out, though some are allowed here, such as Co on TiC. The angle was not scored, and the height is unchecked. Those six are all on the rock salt structure. Two that were found later, Cu on Mo₂C and Ag on Ti₂SnC, were missed by 0.1 and 0.2 J/m². The second was calculated to wet fully, so its value is just twice silver's surface energy. The other structures are unchecked, as are films of Sb, Bi and compounds.", "properties": {"work of adhesion": {"bar": "missed, with an error in a change of 1.30 J/m² where at most 0.45 was allowed, on 4 independent changes where 8 were needed", "least_change_taken_as_resolved": "1.5 J/m²"}}}, "warnings": ["To fit the cell, the film is strained by over 7% in one direction, far more than a thick film would hold. The work to part is that strained film's, while the metal's surface energy, which sets the contact angle and caps the work of adhesion, is the unstrained one."], "caution": "Some of these results are doubtful; see the notes after them.", "work_of_adhesion_J_per_m2": 0.9, "work_to_part_J_per_m2": 0.9, "work_to_part_before_sides_relax_J_per_m2": 1.15, "work_to_part_by_PET_MAD_J_per_m2": 0.47, "given_back_as_sides_relax_J_per_m2": {"film": 0.16, "ceramic": 0.08}, "contact_angle_degrees": 21, "metal_surface_energy_J_per_m2": 0.47, "ceramic_surface_energy_mean_of_both_faces_J_per_m2": 2.47, "first_layer_above_highest_ceramic_atom_angstrom": 2.18, "first_layer_to_nearest_ceramic_atom": {"Pb–N": {"least_angstrom": 2.38, "mean_angstrom": 2.73, "film_atoms": 8, "film_atoms_near_the_least": 5, "near_means_within_angstrom": 0.35}, "Pb–Mo": {"least_angstrom": 3.14, "mean_angstrom": 3.4, "film_atoms": 8, "film_atoms_near_the_least": 4, "near_means_within_angstrom": 0.35}}, "in_the_top_angstrom_of_a_cell_of_the_bare_face": "3 N and 4 Mo", "area_angstrom2": 96.7, "film_principal_strains": [0.0906, -0.0971], "angle_as_laid_between_film_shortest_in_plane_bond_and_face_shortest_repeat_degrees": 22.1, "k_mesh": [3, 2, 1], "crystals": ["MoN is indexed in P63mc, with a = 5.723 Å, c = 5.630 Å, as DFT relaxed it. It started from the Crystallography Open Database's entry 1532798, which PET-MAD relaxed first."], "structure_relaxed_by_PET_MAD": {"cell_angstrom": [[-5.723, 5.63, 0.0], [-5.723, -11.26, 0.0], [0.0, 0.0, 29.92]], "elements": ["N", "N", "N", "N", "N", "N", "Mo", "Mo", "Mo", "Mo", "Mo", "Mo", "Mo", "Mo", "Mo", "Mo", "Mo", "Mo", "N", "N", "N", "N", "N", "N", "N", "N", "N", "N", "N", "N", "Mo", "Mo", "Mo", "Mo", "Mo", "Mo", "Mo", "Mo", "Mo", "Mo", "Mo", "Mo", "N", "N", "N", "N", "N", "N", "N", "N", "N", "N", "N", "N", "Mo", "Mo", "Mo", "Mo", "Mo", "Mo", "Mo", "Mo", "Mo", "Mo", "Mo", "Mo", "N", "N", "N", "N", "N", "N", "N", "N", "N", "N", "N", "N", "Mo", "Mo", "Mo", "Mo", "Mo", "Mo", "Mo", "Mo", "Mo", "Mo", "Mo", "Mo", "N", "N", "N", "N", "N", "N", "Pb", "Pb", "Pb", "Pb", "Pb", "Pb", "Pb", "Pb", "Pb", "Pb", "Pb", "Pb", "Pb", "Pb", "Pb", "Pb", "Pb", "Pb", "Pb", "Pb", "Pb", "Pb", "Pb", "Pb", "Pb", "Pb", "Pb", "Pb", "Pb", "Pb", "Pb", "Pb"], "positions_angstrom": [[-4.288, -7.074, 5.59], [-4.288, 4.186, 5.59], [-4.288, -1.444, 5.59], [-7.148, -1.434, 5.5], [-7.148, -7.064, 5.5], [-1.424, -1.434, 5.5], [-8.536, -2.805, 6.243], [-8.536, -8.435, 6.243], [-2.812, -2.805, 6.243], [-5.752, -0.058, 6.238], [-5.752, -5.687, 6.238], [-5.752, 5.572, 6.238], [-5.762, -2.807, 6.262], [-5.762, -8.437, 6.262], [-5.762, 2.823, 6.262], [-8.539, -5.682, 6.24], [-2.816, -0.052, 6.24], [-8.539, -0.052, 6.24], [-7.145, -4.247, 5.604], [-1.422, 1.383, 5.604], [-7.145, 1.383, 5.604], [-10.011, -4.239, 6.772], [-4.288, 1.391, 6.772], [-4.288, -4.239, 6.772], [-5.728, -1.382, 7.83], [-5.728, -7.012, 7.83], [-5.728, 4.248, 7.83], [-8.572, -1.468, 7.829], [-8.572, -7.098, 7.829], [-2.849, -1.468, 7.829], [-9.959, -5.621, 8.526], [-4.236, 0.009, 8.526], [-4.236, -5.621, 8.526], [-7.216, -5.609, 8.553], [-1.493, 0.021, 8.553], [-7.216, 0.021, 8.553], [-4.334, -8.477, 8.55], [-4.334, 2.782, 8.55], [-4.334, -2.847, 8.55], [-7.099, -2.838, 8.59], [-7.099, -8.467, 8.59], [-7.099, 2.792, 8.59], [-5.723, -4.354, 9.42], [-5.723, -9.984, 9.42], [-5.723, 1.276, 9.42], [-8.585, -4.176, 9.421], [-2.862, 1.454, 9.421], [-2.862, -4.176, 9.421], [-7.151, -1.445, 10.277], [-7.154, -7.075, 10.28], [-1.424, -1.443, 10.275], [-4.297, -7.001, 10.255], [-10.017, -7.0, 10.255], [-4.292, -1.371, 10.251], [-5.645, -2.814, 11.106], [-5.649, -8.443, 11.11], [-5.646, 2.813, 11.105], [-8.515, -0.016, 11.182], [-8.523, -5.642, 11.18], [-2.797, -0.014, 11.17], [-8.66, -2.794, 11.181], [-8.657, -8.425, 11.18], [-2.925, -2.798, 11.168], [-5.786, 5.567, 11.156], [-5.787, -0.067, 11.154], [-5.793, -5.693, 11.153], [-10.034, -4.266, 11.913], [-4.308, 1.356, 11.906], [-4.306, -4.272, 11.902], [-7.131, -4.176, 11.907], [-7.135, -9.807, 11.905], [-7.133, 1.443, 11.909], [-8.592, -1.404, 12.801], [-8.577, -7.023, 12.816], [-2.861, -1.4, 12.78], [-5.7, -1.4, 14.205], [-5.744, -7.036, 14.179], [-5.728, 4.234, 14.179], [-7.109, -5.593, 13.493], [-1.413, 0.023, 13.501], [-7.131, 0.023, 13.515], [-10.073, -5.624, 13.506], [-4.321, 0.016, 13.506], [-4.329, -5.604, 13.519], [-7.093, -2.791, 13.484], [-7.14, -8.457, 13.496], [-7.116, 2.822, 13.499], [-4.34, -8.441, 13.481], [-4.322, 2.809, 13.491], [-4.312, -2.817, 13.474], [-8.585, -4.192, 14.181], [-2.866, 1.416, 14.186], [-2.865, -4.194, 14.19], [-5.719, -4.202, 14.286], [-5.728, -9.843, 14.286], [-5.726, 1.414, 14.292], [-14.188, 1.664, 16.592], [-12.037, -1.172, 16.626], [-11.679, -4.65, 16.647], [-15.274, -1.74, 16.317], [-13.777, -7.18, 16.138], [-11.478, -10.108, 16.672], [-16.776, -8.61, 16.486], [-8.621, -0.634, 16.174], [-7.206, -1.491, 19.175], [-11.733, 0.885, 19.409], [-10.472, -2.568, 19.331], [-14.806, -0.285, 19.375], [-13.829, -3.436, 18.953], [-11.997, -7.453, 19.051], [-15.313, -6.353, 18.899], [-14.314, -9.73, 18.79], [-13.944, 2.011, 21.943], [-12.514, -1.508, 21.943], [-11.083, -5.027, 21.943], [-15.375, -2.916, 21.943], [-13.944, -6.434, 21.943], [-12.514, -9.953, 21.943], [-16.806, -7.842, 21.943], [-9.652, -0.101, 21.943], [-7.506, -1.156, 24.42], [-11.798, 0.955, 24.42], [-10.367, -2.564, 24.42], [-14.66, -0.452, 24.42], [-13.229, -3.971, 24.42], [-11.798, -7.49, 24.42], [-16.091, -5.379, 24.42], [-14.66, -8.897, 24.42]]}, "structure_relaxed_by_DFT": {"cell_angstrom": [[-5.723, 5.63, 0.0], [-5.723, -11.26, 0.0], [0.0, 0.0, 29.92]], "elements": ["N", "N", "N", "N", "N", "N", "Mo", "Mo", "Mo", "Mo", "Mo", "Mo", "Mo", "Mo", "Mo", "Mo", "Mo", "Mo", "N", "N", "N", "N", "N", "N", "N", "N", "N", "N", "N", "N", "Mo", "Mo", "Mo", "Mo", "Mo", "Mo", "Mo", "Mo", "Mo", "Mo", "Mo", "Mo", "N", "N", "N", "N", "N", "N", "N", "N", "N", "N", "N", "N", "Mo", "Mo", "Mo", "Mo", "Mo", "Mo", "Mo", "Mo", "Mo", "Mo", "Mo", "Mo", "N", "N", "N", "N", "N", "N", "N", "N", "N", "N", "N", "N", "Mo", "Mo", "Mo", "Mo", "Mo", "Mo", "Mo", "Mo", "Mo", "Mo", "Mo", "Mo", "N", "N", "N", "N", "N", "N", "Pb", "Pb", "Pb", "Pb", "Pb", "Pb", "Pb", "Pb", "Pb", "Pb", "Pb", "Pb", "Pb", "Pb", "Pb", "Pb", "Pb", "Pb", "Pb", "Pb", "Pb", "Pb", "Pb", "Pb", "Pb", "Pb", "Pb", "Pb", "Pb", "Pb", "Pb", "Pb"], "positions_angstrom": [[-4.288, -7.074, 5.59], [-4.288, 4.186, 5.59], [-4.288, -1.444, 5.59], [-7.148, -1.434, 5.5], [-7.148, -7.064, 5.5], [-1.424, -1.434, 5.5], [-8.536, -2.805, 6.243], [-8.536, -8.435, 6.243], [-2.812, -2.805, 6.243], [-5.752, -0.058, 6.238], [-5.752, -5.687, 6.238], [-5.752, 5.572, 6.238], [-5.762, -2.807, 6.262], [-5.762, -8.437, 6.262], [-5.762, 2.823, 6.262], [-8.539, -5.682, 6.24], [-2.816, -0.052, 6.24], [-8.539, -0.052, 6.24], [-7.145, -4.247, 5.604], [-1.422, 1.383, 5.604], [-7.145, 1.383, 5.604], [-10.011, -4.239, 6.772], [-4.288, 1.391, 6.772], [-4.288, -4.239, 6.772], [-5.728, -1.382, 7.83], [-5.728, -7.012, 7.83], [-5.728, 4.248, 7.83], [-8.572, -1.468, 7.829], [-8.572, -7.098, 7.829], [-2.849, -1.468, 7.829], [-9.959, -5.621, 8.526], [-4.236, 0.009, 8.526], [-4.236, -5.621, 8.526], [-7.216, -5.609, 8.553], [-1.493, 0.021, 8.553], [-7.216, 0.021, 8.553], [-4.334, -8.477, 8.55], [-4.334, 2.782, 8.55], [-4.334, -2.847, 8.55], [-7.099, -2.838, 8.59], [-7.099, -8.467, 8.59], [-7.099, 2.792, 8.59], [-5.723, -4.354, 9.42], [-5.723, -9.984, 9.42], [-5.723, 1.276, 9.42], [-8.585, -4.176, 9.421], [-2.862, 1.454, 9.421], [-2.862, -4.176, 9.421], [-7.155, -1.423, 10.264], [-7.155, -7.053, 10.27], [-1.426, -1.422, 10.266], [-4.288, -7.025, 10.233], [-10.01, -7.02, 10.233], [-4.285, -1.399, 10.231], [-5.68, -2.843, 11.056], [-5.673, -8.459, 11.074], [-5.678, 2.783, 11.044], [-8.556, -0.024, 11.152], [-8.56, -5.655, 11.156], [-2.836, -0.026, 11.149], [-8.616, -2.807, 11.136], [-8.617, -8.435, 11.144], [-2.884, -2.808, 11.135], [-5.753, 5.582, 11.11], [-5.757, -0.062, 11.118], [-5.759, -5.689, 11.122], [-10.028, -4.241, 11.872], [-4.304, 1.38, 11.862], [-4.303, -4.25, 11.854], [-7.14, -4.215, 11.859], [-7.14, -9.836, 11.856], [-7.142, 1.411, 11.857], [-8.595, -1.41, 12.783], [-8.585, -7.022, 12.804], [-2.859, -1.398, 12.769], [-5.703, -1.417, 14.051], [-5.754, -7.039, 14.082], [-5.729, 4.223, 13.983], [-7.121, -5.603, 13.44], [-1.421, 0.017, 13.433], [-7.133, 0.009, 13.454], [-10.061, -5.621, 13.433], [-4.313, 0.017, 13.452], [-4.315, -5.608, 13.454], [-7.109, -2.804, 13.407], [-7.165, -8.475, 13.436], [-7.14, 2.792, 13.433], [-4.34, -8.439, 13.433], [-4.302, 2.808, 13.435], [-4.295, -2.82, 13.418], [-8.582, -4.19, 14.132], [-2.86, 1.422, 14.121], [-2.877, -4.21, 14.109], [-5.714, -4.203, 14.247], [-5.734, -9.847, 14.265], [-5.73, 1.413, 14.258], [-14.222, 1.551, 16.576], [-11.876, -1.062, 16.668], [-11.64, -4.778, 16.613], [-15.046, -1.817, 16.325], [-13.998, -7.142, 16.059], [-11.488, -10.052, 16.632], [-16.861, -8.857, 16.504], [-8.524, -0.72, 16.196], [-7.265, -1.507, 19.142], [-11.786, 0.994, 19.484], [-10.495, -2.724, 19.3], [-14.858, -0.394, 19.339], [-13.773, -3.47, 18.83], [-12.052, -7.5, 18.732], [-15.375, -6.309, 18.782], [-14.358, -9.701, 18.562], [-13.937, 2.011, 21.83], [-12.506, -1.508, 21.83], [-11.075, -5.026, 21.83], [-15.368, -2.915, 21.83], [-13.937, -6.434, 21.83], [-12.506, -9.953, 21.83], [-16.798, -7.842, 21.83], [-9.644, -0.1, 21.83], [-7.498, -1.156, 24.307], [-11.79, 0.955, 24.307], [-10.36, -2.564, 24.307], [-14.652, -0.452, 24.307], [-13.221, -3.971, 24.307], [-11.79, -7.49, 24.307], [-16.083, -5.378, 24.307], [-14.652, -8.897, 24.307]]}, "notes_on_the_results": {"warnings": ["The first layer's atoms have moved sideways against one another by 0.9 Å in rms, so that layer has turned or rearranged under the rest of the film, and the results are for that structure. In PET-MAD this placing takes 0.47 J/m² to part, against a median of 0.45 for all 16."]}, "run_times": ["search of a film's placings with PET-MAD (128 atoms): 105 s on 16 vCPUs (AMD EPYC).", "r²SCAN+rVV10 relaxation of a slab, 5 runs (32 to 128 atoms): 42 to 296 s each on 16 vCPUs (AMD EPYC)."]}